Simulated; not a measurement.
{"formula": "Ag2SnTeS2", "space_group": "Imm2", "property": "point defect", "of": {"defect": "Fe on Sn's site"}, "method": {"name": "DD-RSH-CAM supercell at one k-point, with the atoms held where r²SCAN+rVV10 left them after a search in PBEsol, and corrected for its size", "program": "VASP 6.6.1, with our DFT code for the band gap and the permittivities, and pydefect 0.10.1 for the correction", "known_error": "Only four levels of V to Ni in semiconductors were checked, which were 0.5 eV from measured ones on average and up to 1.2."}, "notes": ["Those differ slightly, which adds to the error of any difference between the runs, and can by itself fail a check.", "Where Fe has a partly filled d or f shell, its levels are less sure, since its structures and spins come from semilocal functionals, and a hybrid too can misplace such a shell.", "Only the nearest neighbours are listed, so longer bonds may be left out.", "The remaining notes are on the crystal's structure and ground state.", "r²SCAN+rVV10 puts Cu's and Ag's filled d levels too high, so such a compound's gap is typically 0.6 to 1.1 eV too narrow, and can close."], "caution": "Some of these results are doubtful; see the notes after them.", "values": {"host_band_gap_eV": 1.23, "stable_charges": [0, -1], "further_charges_may_be_stable": true, "transition_levels": [{"charges": "0/-1", "above_valence_band_eV": null, "below_conduction_band_eV": null}]}, "structure": {"cell": {"a": 4.295, "b": 12.346, "c": 6.053}, "sites": [["Ag", "4d", 0, 0.3155, 0], ["Sn", "2a", 0, 0, 0.0825], ["Te", "2b", 0, 0.5, 0.284], ["S", "4d", 0, 0.1661, 0.286]], "relaxed_in": "r²SCAN+rVV10", "starting_structure": "a calculated one, made by putting other elements into a structure from the Materials Project or the Crystallography Open Database and relaxing it with the learned potential PET-OMat"}, "ground_state": {"method": "r²SCAN+rVV10", "program": "our DFT code", "energy_above_hull_meV_per_atom": 67, "magnetic_order": "none"}, "notes_on_the_results": {"notes": ["Charges from +2 to −4 were calculated, in a supercell of 48 atoms whose images lie 10.5 Å apart. There, at one mean-value k-point, away from Γ, VASP relaxed 35 defect structures with PBEsol, and then, with r²SCAN+rVV10, the best at each charge that the defect held. A relaxation stops, often at its first step in the second functional, once it is predicted to gain under 4 meV more in the first or 8 meV in the second, and that gain is counted. One that runs out of steps may have up to 50 meV left. The size correction (after Kumagai and Oba) uses a static permittivity of 10.4 to 12.3 by axis, from our DFT code's perturbation theory with r²SCAN. That functional gives this crystal a direct gap of only 0.37 eV, so the permittivity is a rough one, from a coarse k-mesh that avoids the points of high symmetry.", "VASP then ran DD-RSH-CAM on five of the defect's structures and on the perfect cell, with the atoms held. Those are the states that were stable in r²SCAN or might become so, with any other spin that lay lowest in PBEsol but that neither of the two could hold, and the hybrid hasn't tested any other charge. The valence-band top is the perfect cell's highest level, moved by r²SCAN's step from its k-point to the true top, and the gap of 1.2 eV is DD-RSH-CAM's by our DFT code. These values leave out spin–orbit coupling, which hardly changes the ground state's gap. DD-RSH-CAM's share of exact exchange falls from 100% at short range to 11% at long range, which is the inverse of the crystal's electronic permittivity, and is half way between at 0.4 Å.", "As the Fermi level rises through the gap, the defect's charge goes from 0 to −1. (0/−1) isn't settled: at a charge of 0, a further hole may well be held like the one before it, but this method can't show by how much. It isn't known whether the defect can turn positive.", "Counting from the valence-band top, the study from r²SCAN+rVV10's energies, in HSE06's gap of 0.9 eV, has (+1/−1) at 0.12 eV. That puts (+1/−1) 0.82 eV below HSE06's conduction-band bottom.", "At a charge of −1, with five unpaired electrons and 88% of the atoms' spin on one Fe, it has 2 S at 2.21 Å and 2 Te at 2.69 Å, where Sn had 2 S at 2.39 Å and 2 Te at 2.81 Å.", "At a charge of −2, DD-RSH-CAM leaves a force of 1.2 eV/Å, net of any in the perfect cell, on an atom of a localised state that misses being stable by 0.28 eV, so that state might gain up to some tenths of an eV by relaxing.", "These further numbers aren't settled. A state at a charge of −4 isn't counted, since a carrier is held only weakly or loosely, and a distortion that wasn't calculated might trap it. If it is counted, then by DD-RSH-CAM's own states, at +1, 0, −1, −2 and −4, (0/−1) lies 0.73 eV inside the valence band, and the uncounted state at a charge of −4 misses being stable by 1.87 eV. The energy of so spread an electron depends on the cell. At its one k-point, the perfect crystal's lowest empty level lies 0.63 eV above the conduction-band bottom, and the electron gains up to 0.18 eV by exchange with itself. The energy of so spread a hole depends on the cell. At its one k-point, the perfect crystal's highest filled level lies 0.25 eV below the valence-band top, and the hole gains up to 0.18 eV by exchange with itself."]}, "run_times": {"this_property": ["Our DFT code, r²SCAN DFPT permittivity and Born charges with their ground state (6 atoms, 243 k-points, further k-points of its own for the field's response): 52 s on 16 vCPUs (AMD EPYC).", "Our DFT code, RPA@r²SCAN dielectric matrix at one q-point with its ground state (6 atoms, 9 k-points, 669 empty bands, 150 eV screening cutoff): 21 s on 16 vCPUs (AMD EPYC).", "Our DFT code, DD-RSH-CAM single point (6 atoms, 135 k-points): 72 s on 16 vCPUs (AMD EPYC).", "Our DFT code, DD-RSH-CAM's screened stand-in single point with band energies (6 atoms, 135 k-points, bands at 4 k-points): 1.7 min on 16 vCPUs (AMD EPYC).", "Our DFT code, r²SCAN single point, 2 runs (6 atoms): 9 s (72 k-points) and 19 s (243 k-points) on 4 vCPUs.", "Our DFT code, r²SCAN single point with band energies, 5 runs (6 atoms, 135 k-points): from 8 s (bands at 8 k-points) to 14 s (bands at 5 k-points) on 4 vCPUs, summing to 51 s.", "Our DFT code, HSE06 single point with band energies (6 atoms, 135 k-points, bands at 4 k-points): 50 s on 16 vCPUs (AMD EPYC).", "Our DFT code, HSE06 single point (6 atoms, 135 k-points): 38 s on 16 vCPUs (AMD EPYC).", "Our DFT code, r²SCAN DFPT permittivity and Born charges with their ground state (6 atoms, 48 k-points): 2.9 min on 4 vCPUs (Intel Xeon 6975P-C).", "Our DFT code, r²SCAN DFPT Γ-point phonons with their ground state (6 atoms, 48 k-points): 12 min on 4 vCPUs (Intel Xeon Platinum 8488C).", "pydefect, finite-size charge corrections, 41 runs: 2 to 5 s each on 4 vCPUs, summing to 1.7 min.", "Its runs, timed or not, include those on the perfect crystal, and the semilocal search for the defect's structures."]}}